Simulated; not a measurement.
{"formula": "Y5Mg4Au", "space_group": "P4/mmm", "property": "plasma frequency and Fermi velocity", "method": {"name": "r²SCAN", "program": "The DFT code and BoltzTraP2 26.3.1", "known_error": "In our tests on 28 metals, its plasma frequencies missed the measured ones by 13% in the median and were mostly too high, most of all in the magnets Fe and FeSn, at 1.7 and 2.6 times the measured."}, "notes": ["BoltzTraP2 interpolated the bands from 546 irreducible k-points. The sums over the Fermi surface are at 300 K, without spin–orbit coupling. The plasma frequency is Drude's, unscreened. All electrons are taken to have one mean free path λ, which isn't calculated. Correlations that make electrons heavier are left out.", "These are the figures of the magnetic order that is given, and can change much with that order."], "caution": "The crystal's structure or ground state is in some doubt; see the notes after the results.", "values": {"plasma_frequency_eV": 3.17, "rms_fermi_velocity_1e5_m_per_s": 3.69, "resistivity_times_mean_free_path_1e-16_ohm_m2": 19.5, "lowest_plasma_frequency_eV": 2.96, "highest_plasma_frequency_eV": 3.28, "resistivity_times_mean_free_path_along_best_axis_1e-16_ohm_m2": 18.2, "resistivity_times_mean_free_path_along_worst_axis_1e-16_ohm_m2": 22.6, "spin_polarisation_of_current_percent": -8}, "structure": {"cell": {"a": 3.73, "c": 19.122}, "sites": [["Y", "1a", 0, 0, 0], ["Y", "2g", 0, 0, 0.2071], ["Y", "2g", 0, 0, 0.412], ["Mg", "2h", 0.5, 0.5, 0.1038], ["Mg", "2h", 0.5, 0.5, 0.3069], ["Au", "1d", 0.5, 0.5, 0.5]], "relaxed_in": "r²SCAN", "starting_structure": "a calculated one from the Alexandria database"}, "ground_state": {"method": "r²SCAN", "program": "dft", "energy_above_hull_meV_per_atom": 22, "magnetic_order": "ferromagnetic", "kind_of_order_is_decided_in_this_method": false}, "notes_on_the_results": {"notes": ["The plasma frequency is 3.28 eV in the ab plane and 2.96 along c, with a root mean square of 3.17.", "The resistivity times λ is 18.2 × 10⁻¹⁶ Ω m² in the ab plane and 22.6 along c, with a harmonic mean of 19.5.", "The mean plasma frequency is 2.15 eV for the majority spin and 2.34 eV for the minority spin, which add in squares. In these sums the two spins have 0.39 and 0.36 states per eV and atom, with root-mean-square velocities of 3.47 and 3.91 × 10⁵ m/s. With one relaxation time, the current's spin polarisation is 8%, in favour of the minority spin.", "The remaining notes are on the crystal's structure and ground state.", "The magnetic order is undecided, since the lowest states are too close to rank with confidence. DFT often gives a metal weak moments that the real one lacks, so this one's may not be real."]}, "run_times": {"this_property": ["r²SCAN single point with band energies, 7 runs (10 atoms, 507 k-points, spin-polarised): from 24 s (bands at 45 k-points) to 53 s (bands at 546 k-points) on 16 vCPUs (AMD EPYC), summing to 4.1 min.", "BoltzTraP2, band interpolation and Boltzmann transport, 4 runs (10 atoms, 20 bands): from 6 s (45 irreducible k-points) to 9 s (546 irreducible k-points) on 4 vCPUs (AMD EPYC), summing to 30 s.", "Together these used 68 vCPU-minutes."]}}